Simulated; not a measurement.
{"material": "LaSc₀.₇₅In₀.₂₅O₃/KTa₀.₂₅Nb₀.₇₅O₃ on KTa₀.₂₅Nb₀.₇₅O₃(001)", "family": "junctions of perovskite oxides", "design": {"substrate": "KTa0.25Nb0.75O3", "face": "001", "first": "LaSc0.75In0.25O3", "second": "KTa0.25Nb0.75O3"}, "junction": "LaSc₀.₇₅In₀.₂₅O₃/KTa₀.₂₅Nb₀.₇₅O₃ on KTa₀.₂₅Nb₀.₇₅O₃(001)", "structure": "perovskite", "substrate": "KTa₀.₂₅Nb₀.₇₅O₃", "face": "(001)", "method": {"program": "dft", "version": "0.2.0 for most permittivities and relaxations of superlattices", "settings": "PAW at 520 eV. Each layer is relaxed in r²SCAN as a strained bulk crystal. Its band edges are those of a dielectric-dependent hybrid, which is PBE0 with its share of exact exchange set once to the inverse of the layer's electronic permittivity in r²SCAN. r²SCAN adds the shifts from a finer k-mesh and from spin–orbit coupling. The potentials at the atoms of an r²SCAN superlattice line up the two layers, whose middles are held while the interfaces relax, and the barriers are the mean of its two interfaces'."}, "check_against_measurements": {"summary": "The barrier for holes was compared with five measured junctions (Schafranek et al., 2011; Treske et al., 2015; Baniecki et al., 2017; Kim et al., 2019; Hoffmann et al., 2026), which are too few for a verdict. Two of the five are photoemission values that their authors think 0.3 and 0.4 eV too small, and two more junctions were left out since laboratories disagree. Its mean error was 0.58 eV in a value, more than the measured values' mean size of 0.34 eV, and 0.43 eV in a change between two junctions, which beats predicting no change (0.73 eV) only through one of the five. Two barriers calculated as 1.1 eV were measured as 0.16 and 0.30 eV, and one calculated as −0.54 eV as 0.15 eV. HSE06, which hadn't been chosen beforehand, did better on the same five, with 0.37 eV in a value and 0.16 eV in a change. The barrier for electrons did worse than predicting no change, with a mean error of 1.2 eV on six junctions, whose values were derived from valence offsets and gaps, or from tunnelling fits that their authors call underestimates (Kim et al., 2017 and 2019; Cho et al., 2021). Alloys and the gaps are unchecked.", "properties": {"barrier for holes": {"bar": "missed, with too few cases, an error in a change of 0.43 eV, against a bar of 0.35 and 0.73 for predicting no change, and an error in a value of 0.58 eV, against a bar of 0.17", "least_change_taken_as_resolved": "0.75 eV"}}, "failed": {"barrier for electrons": "an error in a change of 0.83 eV, against a bar of 0.13 and 0.27 for predicting no change"}}, "warnings": "An alloy is one small ordered cell, the interfaces are undoped, and the atoms don't vibrate. Whether a layer could be grown, or would relax its strain, separate or take another structure, is untested. Each bulk layer keeps a centre of inversion, so a ferroelectric is calculated unpolarised. The superlattice's free planes can polarise. In five junctions with a titanate, barring their moves in the plane changed the r²SCAN line-up by up to 0.05 eV. Relaxed in the DFT code's r²SCAN, eleven alloys' lattice constants lay from 0.1% below to 0.8% above the interpolated ones, so an alloy's strains can be out by that much. Two B cations in equal amounts are in rock-salt order, whose gap may be far from a random alloy's. The layers share an AO plane at one interface and a BO₂ plane at the other, and the barriers are the mean of the two. Those planes leave no charge even where the cations' valences differ, so any electron gas is left out.", "definitions": "The barrier for electrons is the second layer's conduction edge less the first's, and that for holes is the first's valence edge less the second's. Of the four methods, the last is the result, and the only one that the check against measurements speaks of. The substrate only sets the lattice in the plane. Strain is positive under tension, against a lattice that in an alloy is interpolated linearly between calculated ones.", "barriers_from_the_first_layer_into_the_second_eV": {"r²SCAN": {"electrons": -2.853, "holes": 0.201}, "HSE06": {"electrons": -3.351, "holes": 0.206}, "dielectric-dependent hybrid": {"electrons": -3.389, "holes": -0.014}, "that hybrid with spin–orbit coupling": {"electrons": -3.416, "holes": -0.014}}, "calculated_alignment": "between straddling and staggered, as one barrier is under 0.1 eV", "layers": [{"material": "LaSc₀.₇₅In₀.₂₅O₃", "is_an_ordered_model_of_an_alloy": true, "strains_along_the_cell_vectors_in_the_plane_percent": [-1.91, -1.91], "principal_strains_in_the_plane_percent": [-1.91, -1.91], "strain_along_the_growth_percent": 1.69, "mean_bonds_A": {"In–O": 2.143, "Sc–O": 2.091}, "mean_B_O_B_angles_degrees": {"in the plane": 147.3, "across the plane": 148.9}, "electronic_permittivity_r2scan": 4.58, "share_of_exact_exchange": 0.218, "orbitals_of_the_edges_r2scan": {"valence": {"O 2p": 0.937, "In 4d": 0.021, "La 5p": 0.014, "La 5d": 0.014, "La 4f": 0.006}, "conduction": {"O 2p": 0.032, "Sc 3d": 0.587, "La 5d": 0.085, "La 4f": 0.294}}, "gap_eV": {"r²SCAN": 4.645, "HSE06": 6.026, "dielectric-dependent hybrid": 6.446, "that hybrid with spin–orbit coupling": 6.449}, "structure_before_relaxing_A": {"symbols": ["O", "O", "O", "O", "O", "O", "O", "O", "O", "O", "O", "O", "In", "Sc", "Sc", "Sc", "La", "La", "La", "La"], "cell": [[5.649, 0.0, 0.0], [0.0, 5.649, 0.0], [0.0, 0.0, 8.239795]], "positions": [[1.271025, 1.553475, -0.205981], [4.095525, 1.271025, 0.205981], [1.553475, 4.377975, -0.205981], [4.377975, 4.095525, 0.205981], [0.282469, 0.0, 2.059949], [2.542031, 2.8245, 2.059949], [1.271025, 1.553475, 4.325878], [4.095525, 1.271025, 3.913916], [1.553475, 4.377975, 4.325878], [4.377975, 4.095525, 3.913916], [-0.282469, 0.0, 6.179846], [3.106969, 2.8245, 6.179846], [0.0, 0.0, 0.0], [2.8245, 2.8245, 0.0], [0.0, 0.0, 4.119897], [2.8245, 2.8245, 4.119897], [2.8245, 0.0, 2.059949], [0.0, 2.8245, 2.059949], [2.8245, 0.0, 6.179846], [0.0, 2.8245, 6.179846]]}, "structure_after_relaxing_A": {"symbols": ["O", "O", "O", "O", "O", "O", "O", "O", "O", "O", "O", "O", "In", "Sc", "Sc", "Sc", "La", "La", "La", "La"], "cell": [[5.649, 0.0, 0.0], [-0.0, 5.649, 0.0], [-0.010086, -0.009536, 8.283006]], "positions": [[1.14736, 1.702699, 7.825988], [3.934006, 1.153701, 0.466686], [1.704908, 4.485764, 7.81632], [4.491554, 3.936765, 0.457019], [0.554839, 0.16162, 2.115096], [2.274582, 2.984069, 2.074303], [1.15529, 1.665508, 4.579102], [3.977898, 1.152633, 3.710868], [1.661016, 4.486831, 4.572139], [4.483625, 3.973957, 3.703904], [5.084075, -0.171155, 6.16791], [3.364332, 2.655395, 6.208703], [-0.0, 0.0, 0.0], [2.8245, 2.8245, 0.0], [-0.005043, -0.004768, 4.141503], [2.819457, 2.819732, 4.141503], [2.889161, -0.23061, 2.092017], [-0.06652, 2.5958, 2.087906], [2.749753, 0.221074, 6.190989], [0.056434, 3.043665, 6.195101]]}}, {"material": "KTa₀.₂₅Nb₀.₇₅O₃", "is_an_ordered_model_of_an_alloy": true, "strains_along_the_cell_vectors_in_the_plane_percent": [0.0, 0.0], "principal_strains_in_the_plane_percent": [0.0, 0.0], "strain_along_the_growth_percent": 0.01, "mean_bonds_A": {"Ta–O": 1.996, "Nb–O": 1.998}, "mean_B_O_B_angles_degrees": {"in the plane": 180.0, "across the plane": 180.0}, "electronic_permittivity_r2scan": 5.52, "share_of_exact_exchange": 0.181, "orbitals_of_the_edges_r2scan": {"valence": {"O 2p": 1.0}, "conduction": {"Ta 5d": 0.015, "Nb 4d": 0.985}}, "gap_eV": {"r²SCAN": 1.993, "HSE06": 2.881, "dielectric-dependent hybrid": 3.043, "that hybrid with spin–orbit coupling": 3.019}, "structure_before_relaxing_A": {"symbols": ["O", "O", "O", "O", "O", "O", "O", "O", "O", "O", "O", "O", "Ta", "Nb", "Nb", "Nb", "K", "K", "K", "K"], "cell": [[5.649, 0.0, 0.0], [0.0, 5.649, 0.0], [0.0, 0.0, 7.989]], "positions": [[1.271025, 1.553475, -0.199722], [4.095525, 1.271025, 0.199722], [1.553475, 4.377975, -0.199722], [4.377975, 4.095525, 0.199722], [0.282454, 0.0, 1.99725], [2.542046, 2.8245, 1.99725], [1.271025, 1.553475, 4.194222], [4.095525, 1.271025, 3.794778], [1.553475, 4.377975, 4.194222], [4.377975, 4.095525, 3.794778], [-0.282454, 0.0, 5.99175], [3.106954, 2.8245, 5.99175], [0.0, 0.0, 0.0], [2.8245, 2.8245, 0.0], [0.0, 0.0, 3.9945], [2.8245, 2.8245, 3.9945], [2.8245, 0.0, 1.99725], [0.0, 2.8245, 1.99725], [2.8245, 0.0, 5.99175], [0.0, 2.8245, 5.99175]]}, "structure_after_relaxing_A": {"symbols": ["O", "O", "O", "O", "O", "O", "O", "O", "O", "O", "O", "O", "Ta", "Nb", "Nb", "Nb", "K", "K", "K", "K"], "cell": [[5.649, 0.0, 0.0], [0.0, 5.649, 0.0], [1.2e-05, -1e-05, 7.989655]], "positions": [[1.411068, 1.411091, 7.989617], [4.237901, 1.411053, 4.5e-05], [1.411111, 4.237938, 7.98961], [4.237943, 4.2379, 3.8e-05], [0.0001, -1.1e-05, 1.995743], [2.8244, 2.824479, 1.997378], [1.412139, 1.412164, 3.994866], [4.236888, 1.412089, 3.99478], [1.412124, 4.236901, 3.994875], [4.236873, 4.236826, 3.994789], [5.648912, 1e-06, 5.993912], [2.824612, 2.824512, 5.992277], [0.0, 0.0, -0.0], [2.8245, 2.8245, -0.0], [6e-06, -5e-06, 3.994828], [2.824506, 2.824495, 3.994828], [2.824536, -2.1e-05, 2.000396], [-2.4e-05, 2.824503, 2.000388], [2.824476, 1.1e-05, 5.989259], [3.6e-05, 2.824488, 5.989267]]}}], "superlattice": {"thicknesses_A": {"KTa₀.₂₅Nb₀.₇₅O₃": 22.0, "LaSc₀.₇₅In₀.₂₅O₃": 26.9}, "atoms_held": [1, 3, 6, 8, 11, 14, 17, 20, 23, 26, 29, 31, 34, 36, 39, 42, 45, 48, 51, 53, 56, 59, 63, 66, 70, 73, 76, 79, 82, 85, 89, 92, 95, 98, 102, 105, 108, 111, 115, 118], "structure_before_relaxing_A": {"symbols": ["O", "O", "O", "O", "O", "O", "O", "O", "O", "O", "O", "O", "O", "O", "O", "O", "O", "O", "O", "O", "O", "O", "O", "O", "O", "O", "O", "O", "O", "O", "O", "O", "O", "Ta", "Ta", "Ta", "Nb", "Nb", "Nb", "Nb", "Nb", "Nb", "Nb", "Nb", "K", "K", "K", "K", "K", "K", "K", "K", "K", "K", "K", "O", "O", "O", "O", "O", "O", "O", "O", "O", "O", "O", "O", "O", "O", "O", "O", "O", "O", "O", "O", "O", "O", "O", "O", "O", "O", "O", "O", "O", "O", "O", "O", "O", "O", "O", "O", "O", "O", "O", "In", "In", "In", "Sc", "Sc", "Sc", "Sc", "Sc", "Sc", "Sc", "Sc", "Sc", "Sc", "La", "La", "La", "La", "La", "La", "La", "La", "La", "La", "La", "La", "La"], "cell": [[5.649, 0.0, 0.0], [0.0, 5.649, 0.0], [-0.032746, -0.03102, 48.891321]], "positions": [[1.37831, 1.380081, 48.891283], [1.411068, 1.411091, 7.989617], [1.41108, 1.411081, 15.979272], [4.237913, 1.411043, 7.9897], [4.237925, 1.411033, 15.979355], [1.378353, 4.206928, 48.891276], [1.411111, 4.237938, 7.98961], [1.411123, 4.237928, 15.979265], [4.237955, 4.23789, 7.989693], [4.237967, 4.23788, 15.979348], [0.0001, -1.1e-05, 1.995743], [0.000112, -2.1e-05, 9.985398], [0.000124, -3.1e-05, 17.975053], [2.8244, 2.824479, 1.997378], [2.824412, 2.824469, 9.987033], [2.824424, 2.824459, 17.976688], [1.412139, 1.412164, 3.994866], [1.412151, 1.412154, 11.984521], [1.412163, 1.412144, 19.974176], [4.236888, 1.412089, 3.99478], [4.2369, 1.412079, 11.984435], [4.236912, 1.412069, 19.97409], [1.412124, 4.236901, 3.994875], [1.412136, 4.236891, 11.98453], [1.412148, 4.236881, 19.974185], [4.236873, 4.236826, 3.994789], [4.236885, 4.236816, 11.984444], [4.236897, 4.236806, 19.974099], [-8.8e-05, 1e-06, 5.993912], [-7.6e-05, -9e-06, 13.983567], [2.824612, 2.824512, 5.992277], [2.824624, 2.824502, 13.981932], [2.824636, 2.824492, 21.971587], [0.0, -0.0, -0.0], [1.2e-05, -1e-05, 7.989655], [2.4e-05, -2e-05, 15.97931], [2.824512, 2.82449, 7.989655], [2.824524, 2.82448, 15.97931], [6e-06, -5e-06, 3.994828], [1.8e-05, -1.5e-05, 11.984483], [3e-05, -2.5e-05, 19.974138], [2.824506, 2.824495, 3.994828], [2.824518, 2.824485, 11.984483], [2.82453, 2.824475, 19.974138], [2.824536, -2.1e-05, 2.000396], [2.824548, -3.1e-05, 9.990051], [2.82456, -4.1e-05, 17.979706], [-2.4e-05, 2.824503, 2.000388], [-1.2e-05, 2.824493, 9.990043], [0.0, 2.824483, 17.979698], [2.824476, 1.1e-05, 5.989259], [2.824488, 1e-06, 13.978914], [3.6e-05, 2.824488, 5.989267], [4.8e-05, 2.824478, 13.978922], [6e-05, 2.824468, 21.968577], [1.154957, 1.709823, 23.585285], [1.144871, 1.700287, 31.868291], [1.134785, 1.690751, 40.151297], [3.931517, 1.151289, 24.508989], [3.921431, 1.141753, 32.791995], [3.911345, 1.132217, 41.075001], [3.934006, 1.153701, 0.466686], [1.712505, 4.492888, 23.575617], [1.702419, 4.483352, 31.858623], [1.692333, 4.473816, 40.141629], [4.489065, 3.934353, 24.499322], [4.478979, 3.924817, 32.782328], [4.468893, 3.915281, 41.065334], [4.491554, 3.936765, 0.457019], [0.55235, 0.159208, 26.157399], [0.542264, 0.149672, 34.440405], [0.532178, 0.140136, 42.723411], [2.272093, 2.981657, 26.116606], [2.262007, 2.972121, 34.399612], [2.251921, 2.962585, 42.682618], [1.152801, 1.663096, 28.621405], [1.142715, 1.65356, 36.904411], [1.132629, 1.644024, 45.187417], [3.975409, 1.150221, 27.753171], [3.965323, 1.140685, 36.036177], [3.955237, 1.131149, 44.319183], [1.658527, 4.484419, 28.614442], [1.648441, 4.474883, 36.897448], [1.638355, 4.465347, 45.180454], [4.481136, 3.971545, 27.746207], [4.47105, 3.962009, 36.029213], [4.460964, 3.952473, 44.312219], [5.091672, 5.484969, 21.927207], [5.081586, 5.475433, 30.210213], [5.0715, 5.465897, 38.493219], [5.061414, 5.456361, 46.776225], [3.361843, 2.652983, 30.251006], [3.351757, 2.643447, 38.534012], [3.341671, 2.633911, 46.817018], [-0.002489, -0.002412, 24.042303], [-0.012575, -0.011948, 32.325309], [-0.022661, -0.021484, 40.608315], [2.822011, 2.822088, 24.042303], [2.811925, 2.812552, 32.325309], [2.801839, 2.803016, 40.608315], [2.8245, 2.8245, -0.0], [-0.007532, -0.00718, 28.183806], [-0.017618, -0.016716, 36.466812], [-0.027704, -0.026252, 44.749818], [2.816968, 2.81732, 28.183806], [2.806882, 2.807784, 36.466812], [2.796796, 2.798248, 44.749818], [2.886672, 5.415978, 26.13432], [2.876586, 5.406442, 34.417326], [2.8665, 5.396906, 42.700332], [5.579991, 2.593388, 26.130209], [5.569905, 2.583852, 34.413215], [5.559819, 2.574316, 42.696221], [2.75735, 0.228198, 21.950286], [2.747264, 0.218662, 30.233292], [2.737178, 0.209126, 38.516298], [2.727092, 0.19959, 46.799304], [0.053945, 3.041253, 30.237404], [0.043859, 3.031717, 38.52041], [0.033773, 3.022181, 46.803416]]}, "structure_after_relaxing_A": {"symbols": ["O", "O", "O", "O", "O", "O", "O", "O", "O", "O", "O", "O", "O", "O", "O", "O", "O", "O", "O", "O", "O", "O", "O", "O", "O", "O", "O", "O", "O", "O", "O", "O", "O", "Ta", "Ta", "Ta", "Nb", "Nb", "Nb", "Nb", "Nb", "Nb", "Nb", "Nb", "K", "K", "K", "K", "K", "K", "K", "K", "K", "K", "K", "O", "O", "O", "O", "O", "O", "O", "O", "O", "O", "O", "O", "O", "O", "O", "O", "O", "O", "O", "O", "O", "O", "O", "O", "O", "O", "O", "O", "O", "O", "O", "O", "O", "O", "O", "O", "O", "O", "O", "In", "In", "In", "Sc", "Sc", "Sc", "Sc", "Sc", "Sc", "Sc", "Sc", "Sc", "Sc", "La", "La", "La", "La", "La", "La", "La", "La", "La", "La", "La", "La", "La"], "cell": [[5.649, 0.0, 0.0], [0.0, 5.649, 0.0], [-0.032746, -0.03102, 48.891321]], "positions": [[1.234675, 1.445934, 48.427685], [1.411068, 1.411091, 7.989617], [1.404758, 1.391135, 15.956093], [4.237913, 1.411043, 7.9897], [4.234845, 1.39367, 15.999367], [1.437992, 4.365697, 48.422988], [1.411111, 4.237938, 7.98961], [1.400646, 4.217398, 15.954021], [4.237955, 4.23789, 7.989693], [4.229933, 4.219196, 15.998042], [0.135486, 0.014176, 1.92369], [0.000112, -2.1e-05, 9.985398], [0.060139, -0.018486, 17.968706], [2.707207, 2.833631, 2.056206], [2.824412, 2.824469, 9.987033], [2.733109, 2.813241, 17.969541], [1.377967, 1.403594, 4.028934], [1.412151, 1.412154, 11.984521], [1.418658, 1.379431, 20.129147], [4.219994, 1.406913, 3.951933], [4.2369, 1.412079, 11.984435], [4.193575, 1.373951, 19.851728], [1.373187, 4.24658, 4.027296], [1.412136, 4.236891, 11.98453], [1.468725, 4.298423, 20.137134], [4.218688, 4.249601, 3.952759], [4.236885, 4.236816, 11.984444], [4.244636, 4.217383, 19.861], [-0.022633, 0.001648, 5.990778], [-7.6e-05, -9e-06, 13.983567], [2.824901, 2.826324, 6.009576], [2.824624, 2.824502, 13.981932], [3.046149, 2.724961, 21.880965], [-0.042272, 0.02199, 0.006592], [1.2e-05, -1e-05, 7.989655], [-0.00175, 0.086552, 15.96926], [2.824512, 2.82449, 7.989655], [2.811717, 2.915633, 15.978247], [0.122682, 0.000892, 4.035517], [1.8e-05, -1.5e-05, 11.984483], [-0.040285, 0.13111, 19.965723], [2.939927, 2.825242, 3.94535], [2.824518, 2.824485, 11.984483], [2.838874, 2.973005, 19.982863], [2.870331, -0.005575, 1.999718], [2.824548, -3.1e-05, 9.990051], [2.806675, 0.059128, 17.941786], [0.014554, 2.821582, 1.997992], [-1.2e-05, 2.824493, 9.990043], [-0.00584, 2.874255, 17.95292], [2.856768, 0.000701, 5.999353], [2.824488, 1e-06, 13.978914], [0.023015, 2.825094, 6.001834], [4.8e-05, 2.824478, 13.978922], [0.022744, 2.934668, 22.048034], [1.297927, 1.590091, 23.765791], [1.144871, 1.700287, 31.868291], [1.131769, 1.691508, 40.155383], [3.97838, 1.121602, 24.340749], [3.921431, 1.141753, 32.791995], [3.908747, 1.134533, 41.087589], [4.160997, 1.271185, -0.024411], [1.861016, 4.561629, 23.720496], [1.702419, 4.483352, 31.858623], [1.691011, 4.47619, 40.14471], [4.503514, 3.942899, 24.551939], [4.478979, 3.924817, 32.782328], [4.464958, 3.9174, 41.078197], [4.407961, 4.149319, -0.023348], [0.555257, 0.132564, 26.193366], [0.542264, 0.149672, 34.440405], [0.514682, 0.135765, 42.719807], [2.313802, 2.973539, 26.138588], [2.262007, 2.972121, 34.399612], [2.253037, 2.962812, 42.67379], [1.170879, 1.659535, 28.624913], [1.142715, 1.65356, 36.904411], [1.073566, 1.682905, 45.133921], [3.993453, 1.147643, 27.738417], [3.965323, 1.140685, 36.036177], [3.912246, 1.085069, 44.377807], [1.675697, 4.477815, 28.626807], [1.648441, 4.474883, 36.897448], [1.678297, 4.51028, 45.133035], [4.511306, 3.953509, 27.763945], [4.47105, 3.962009, 36.029213], [4.491264, 3.91183, 44.379409], [5.299839, 5.619071, 21.873436], [5.085384, 5.475355, 30.217208], [5.0715, 5.465897, 38.493219], [5.192866, 5.533442, 46.795993], [3.372754, 2.647162, 30.259524], [3.351757, 2.643447, 38.534012], [3.220605, 2.678646, 46.765422], [0.060167, -0.062791, 24.074651], [-0.012575, -0.011948, 32.325309], [-0.029179, -0.021248, 40.604162], [2.814134, 2.81704, 24.104329], [2.811925, 2.812552, 32.325309], [2.801407, 2.803877, 40.603572], [2.832316, 2.860987, -0.031341], [0.004326, -0.015918, 28.192677], [-0.017618, -0.016716, 36.466812], [-0.011474, -0.037644, 44.741659], [2.843656, 2.819065, 28.197458], [2.806882, 2.807784, 36.466812], [2.761852, 2.790407, 44.736589], [2.906068, 5.429827, 26.10348], [2.876586, 5.406442, 34.417326], [2.856097, 5.393213, 42.706235], [5.620925, 2.578111, 26.135943], [5.569905, 2.583852, 34.413215], [5.557048, 2.569135, 42.705007], [2.796425, 0.24386, 22.139342], [2.752675, 0.217376, 30.235128], [2.737178, 0.209126, 38.516298], [2.772359, 0.149353, 46.79442], [0.064731, 3.040258, 30.231554], [0.043859, 3.031717, 38.52041], [-0.052193, 2.946275, 46.803557]]}}, "run_times": ["r²SCAN relaxation of a strained layer in the DFT code, 4 runs (20 atoms): 31 to 184 s each on 16 vCPUs (AMD EPYC, Intel Xeon).", "r²SCAN bands and permittivity of a strained layer in the DFT code, 2 runs (20 atoms): 63 to 191 s each on 16 vCPUs (AMD EPYC, Intel Xeon).", "r²SCAN, HSE06, dielectric-dependent hybrid and spin–orbit levels of a strained layer in the DFT code, 2 runs (20 atoms): 105 to 195 s each on 16 vCPUs (AMD EPYC).", "r²SCAN relaxation of the superlattice (120 atoms): 318 s on 16 vCPUs (AMD EPYC)."]}